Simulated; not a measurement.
{"formula": "Pb2HfO6", "space_group": "P4_2/mnm", "property": "band gap", "method": {"name": "HSE06, without phonons or spin–orbit coupling, but for the values that name the coupling", "program": "dft", "known_error": "In our tests on 150 semiconductors to which it gave 1 to 4 eV, HSE06 missed the measured gap by 0.3 eV on average, and was up to about 1 eV too narrow in ionic ones."}, "notes": ["The change that spin–orbit coupling makes to the gap is from HSE06 made self-consistent with it."], "values": {"band_gap_eV": 2.1, "gap_type": "direct", "valence_top_at": "Γ", "conduction_bottom_at": "Γ", "least_direct_gap_eV": 2.1, "band_gap_with_spin_orbit_eV": 2.14, "least_direct_gap_with_spin_orbit_eV": 2.14}, "structure": {"cell": {"a": 4.929, "c": 10.046}, "sites": [["Pb", "4e", 0, 0, 0.3343], ["Hf", "2a", 0, 0, 0], ["O", "4f", 0.2991, 0.2991, 0], ["O", "8j", 0.3093, 0.3093, 0.3391]], "relaxed_in": "r²SCAN", "starting_structure": "a calculated one from the Alexandria database"}, "ground_state": {"method": "r²SCAN", "program": "dft", "energy_above_hull_meV_per_atom": 38, "band_gap_eV": 1.1, "band_gap_with_spin_orbit_eV": 1.14, "magnetic_order": "none"}, "run_times": {"this_property": ["HSE06 single point, 2 runs (18 atoms): 10 s (16 k-points) and 42 s (64 k-points) on 16 vCPUs (Intel Xeon).", "HSE06+SOC single point (18 atoms, 16 k-points): 41 s on 16 vCPUs (Intel Xeon).", "Together these used 25 vCPU-minutes."]}}